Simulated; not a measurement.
{"property": "core-level binding energies and their shifts (XPS)", "surface": "Ru(0001), with a quarter layer of O in hcp hollows (2×2)", "species": "ClF3 (chlorine trifluoride), adsorbed whole. 1 of its F is bonded to 1 Ru of the surface.", "structure_from": "r²SCAN+rVV10 in our DFT code relaxed it, after a search with a learned potential. It's the lowest structure found in which the adsorbate stays whole, but the search also met a lower product of a reaction. In that functional it lies at -1.16 eV from the clean slab and the free adsorbate.", "series": ["Core levels after adsorption of fluorinating gases on Ru(0001), with a quarter layer of O in hcp hollows (2×2), changing the gas", "Core levels after adsorption of the compounds MF3 on Ru(0001), with a quarter layer of O in hcp hollows (2×2), changing the central atom M", "Core levels after adsorption of ClF3 on metals with adsorbed O, changing the metal, with its usual cover of O", "Core levels after adsorption of ClF3 on the metals, nitrides and oxides that meet in selective deposition, changing the surface", "Core levels after adsorption of ClF3 on Ru(0001), changing how the surface is ended"], "slab": "The slab was cut from the bulk crystal, with 4 atomic layers. The lowest 2 are held at the bulk's places. Here its cell has 64 Ru, 4 O, Cl and 3 F in all, on 1.01 nm², which makes 0.99 of the added species per nm².", "definition": "A binding energy is the energy that takes one electron out of that atom's core shell, with the other electrons relaxed and the nuclei held, as in the main line of an X-ray photoelectron spectrum (XPS). It counts from the Fermi level. For a shift from a gas, the clean face's work function is added. A shift is this line less the other, so that a positive one is a higher binding energy. Its initial-state part is the change in the depth of the shell's Kohn–Sham level without a hole, and its final-state part is the rest, which is negative where the hole is better screened. Satellites, multiplets and vibrations are left out.", "method": "Plane-wave PAW DFT in VASP 6.6.1, in r²SCAN, RPBE and PBEsol, all on that one structure, with a cutoff of 450 eV, real-space projectors, Gaussian smearing of 0.15 eV, a shifted 3×3 mesh, and the Coulomb kernel cut off across the vacuum. The PAW files are Ru, O, Cl_GW and F. Each energy is the difference of two self-consistent total energies, with and without the hole (ΔSCF). The hole is spherical and has no spin, and the rest of the core is frozen. The runs have no spin. The electron goes to the Fermi level. Our own classical correction, for a charge and its mirror image with the calculated dipole, takes out the repulsion of the hole's periodic images. Charges are Bader's, from critic2, and count the hole's own. They're only a rough guide to a shift, since a hole makes its atom's basin swell, and the border between two atoms of one element moves easily. So a species' gain of Bader electrons overstates what the hole draws from the slab, most of all where its atom is bonded to the surface. A bond here is a distance within about 0.4 Å of the sum of two covalent radii.", "scale": "The calculation gives only differences, so each functional is made to match one measured line of each element, which no shift depends on: F 1s at 694.31 eV in HF gas (as given by Beach, 1985); Cl 2p3/2 at 207.39 eV in HCl gas (as given by Beach, 1985); Ru 3d5/2 at 280 eV from the Fermi level in ruthenium (as given by the X-Ray Data Booklet).", "known_errors": "Our lab check was on faces of metals, clean and with atoms or small molecules. r²SCAN missed 19 measured shifts of the substrate's own top atoms by 0.07 eV on average, or 20% of their mean size (RPBE by 0.06 eV and PBEsol by 0.06 eV), and by 0.1 at most, and had the right sign in 15 of the 15 of 0.2 eV or more. It missed 34 binding energies by 0.20 eV on average, or 0.05% (RPBE by 0.26 eV and PBEsol by 0.27 eV), and by 0.7 at most. In a change of those from one species or surface to another it missed by 0.29 eV, or 23% of the changes' mean size. That met our own marks. It had no case like this one, with such a species on this sort of substrate, so these values' errors may be larger. On the molecules by which we chose the PAW files, r²SCAN's shifts differed on average from those of all-electron PySCF, whose whole core relaxes, by 0.03 eV for F (3%; 8 molecules; 0.01 eV in the final-state part alone), 0.09 eV for Cl (3%; 7 molecules; 0.03 eV in the final-state part alone) and 0.34 eV for Ru (5%; 3 molecules; 0.07 eV in the final-state part alone). In tests on Al, Cu or Ru, a line moved by 0.02 eV on average and 0.07 at most with the holes twice as far apart, at the same coverage (6 holes, in PBEsol); by 0.01 eV on average and 0.02 at most with a finer k-mesh (6 holes, in PBEsol); by 0.04 eV on average and 0.14 at most with a cutoff of 600 eV and exact projectors (6 holes, in r²SCAN). At the top of a tall species the holes' distance moved one by 0.11 eV. No thicker slab of a metal was tested. No shift of a surface species from a free molecule was checked against measurements, and such a one also has the error of the face's vacuum level. The lines are for this coverage, and include the field of the species in the other cells. In three PBEsol tests outside metals, a quarter of the coverage moved a line by 0.14 to 0.37 eV, or 14 to 27% of the species' change to the vacuum level. A line also depends on its structure: bonds 0.02 Å shorter moved one molecule's Hf 4f by 0.22 eV.", "doubts_on_the_structure": ["It counts as whole, but has 1 Cl–F bond stretched by over 18%, and so has gone part of the way to a reaction."], "substrate": {"about": "Its own lines are of a hole in a supercell of 96 atoms of the bulk crystal, at the slab's calculated lattice. The scales' crystals have lattices of their own, so even a pure metal's line can differ a little from the one that sets its scale.", "binding_energy_eV": {"Ru 3d5/2": {"r²SCAN": 279.99, "RPBE": 280.0, "PBEsol": 279.99}}, "clean_face's_work_function_eV": {"r²SCAN": 5.21, "RPBE": 5.02, "PBEsol": 5.3}, "work_function_with_the_species_in_r²SCAN_eV": 5.66}, "lines": [{"line": "F 1s", "atom": "F1", "which_is": "F in ClF3, bonded to Ru of the surface", "atoms_like_it_with_itself": 1, "bond_lengths_ang": {"surface Ru": [2.05]}, "height_over_the_clean_face's_outermost_heavy_atom_ang": 0.8, "binding_energy_eV": {"r²SCAN": 682.61, "RPBE": 682.64, "PBEsol": 682.78}, "shifts": [{"from": "free ClF3's F bonded to Cl (the one at 692.35 eV in r²SCAN, 1.71 Å from its heavy neighbour)", "eV": {"r²SCAN": -4.53, "RPBE": -4.59, "PBEsol": -4.36}, "initial-state_part_in_r²SCAN_eV": -1.04, "final-state_part_in_r²SCAN_eV": -3.49}], "in_r²SCAN": {"bader_charge_without_and_with_the_hole_e": [-0.6, -0.02], "species'_gain_of_bader_electrons_with_the_hole": 0.61, "correction_for_the_hole's_images_already_included_eV": 0.0}}, {"line": "Cl 2p3/2", "atom": "Cl2", "which_is": "Cl in ClF3 (which has no bond to the surface), bonded to 2 F", "atoms_like_it_with_itself": 1, "bond_lengths_ang": {"F": [1.67, 1.7]}, "height_over_the_clean_face's_outermost_heavy_atom_ang": 1.9, "doubt": "The hole draws much of an electron from the slab, although its species has no bond to the surface. That state may be weak in a spectrum, whose main line would then lie higher.", "binding_energy_eV": {"r²SCAN": 200.9, "RPBE": 200.82, "PBEsol": 200.89}, "shifts": [{"from": "free ClF3's Cl bonded to 3 F", "eV": {"r²SCAN": -6.68, "RPBE": -6.65, "PBEsol": -6.39}, "initial-state_part_in_r²SCAN_eV": -0.94, "final-state_part_in_r²SCAN_eV": -5.74}], "in_r²SCAN": {"bader_charge_without_and_with_the_hole_e": [1.12, 0.87], "species'_gain_of_bader_electrons_with_the_hole": 1.16, "correction_for_the_hole's_images_already_included_eV": -0.01}}, {"line": "F 1s", "atom": "F3", "which_is": "F in ClF3 (which has no bond to the surface), bonded to Cl", "atoms_like_it_with_itself": 1, "bond_lengths_ang": {"Cl": [1.7]}, "height_over_the_clean_face's_outermost_heavy_atom_ang": 3.4, "doubt": "The hole draws much of an electron from the slab, although its species has no bond to the surface. That state may be weak in a spectrum, whose main line would then lie higher.", "binding_energy_eV": {"r²SCAN": 683.03, "RPBE": 683.07, "PBEsol": 683.17}, "shifts": [{"from": "free ClF3's F bonded to Cl (the one at 694.77 eV in r²SCAN, 1.61 Å from its heavy neighbour)", "eV": {"r²SCAN": -6.53, "RPBE": -6.39, "PBEsol": -6.17}, "initial-state_part_in_r²SCAN_eV": -1.76, "final-state_part_in_r²SCAN_eV": -4.77}], "in_r²SCAN": {"bader_charge_without_and_with_the_hole_e": [-0.4, 0.03], "species'_gain_of_bader_electrons_with_the_hole": 1.0, "correction_for_the_hole's_images_already_included_eV": -0.03}}, {"line": "F 1s", "atom": "F4", "which_is": "F in ClF3 (which has no bond to the surface), bonded to Cl", "atoms_like_it_with_itself": 1, "bond_lengths_ang": {"Cl": [1.67]}, "height_over_the_clean_face's_outermost_heavy_atom_ang": 2.8, "doubt": "The hole draws much of an electron from the slab, although its species has no bond to the surface. That state may be weak in a spectrum, whose main line would then lie higher.", "binding_energy_eV": {"r²SCAN": 683.61, "RPBE": 683.61, "PBEsol": 683.69}, "shifts": [{"from": "free ClF3's F bonded to Cl (the one at 692.36 eV in r²SCAN, 1.71 Å from its heavy neighbour)", "eV": {"r²SCAN": -3.54, "RPBE": -3.61, "PBEsol": -3.45}, "initial-state_part_in_r²SCAN_eV": 0.84, "final-state_part_in_r²SCAN_eV": -4.38}], "in_r²SCAN": {"bader_charge_without_and_with_the_hole_e": [-0.41, 0.04], "species'_gain_of_bader_electrons_with_the_hole": 0.94, "correction_for_the_hole's_images_already_included_eV": -0.01}}, {"line": "Ru 3d5/2", "atom": "Ru5", "which_is": "surface Ru bonded to 9 Ru, and to F of the species", "atoms_like_it_with_itself": 1, "bond_lengths_ang": {"Ru": "2.57 to 2.73", "species F": [2.05]}, "height_over_the_clean_face's_outermost_heavy_atom_ang": -1.2, "binding_energy_eV": {"r²SCAN": 279.83, "RPBE": 279.85, "PBEsol": 279.87}, "shifts": [{"from": "the substrate's own line", "eV": {"r²SCAN": -0.17, "RPBE": -0.15, "PBEsol": -0.12}, "initial-state_part_in_r²SCAN_eV": -0.1, "final-state_part_in_r²SCAN_eV": -0.07}], "in_r²SCAN": {"bader_charge_without_and_with_the_hole_e": [0.24, -0.07], "correction_for_the_hole's_images_already_included_eV": 0.0}}], "agreement_of_the_functionals": {"shifts_whose_sign_they_agree_on": 5, "shifts_whose_sign_they_disagree_on": 0, "their_mean_span": "0.22 eV, or 5% of the shifts' mean size"}, "clean_face's_top_atoms'_binding_energies_in_r²SCAN_eV": ["Ru bonded to O and 9 Ru, 1.1 Å deep: 280.10", "Ru bonded to 9 Ru, 1.2 Å deep: 279.49", "Ru bonded to 12 Ru, 3.2 Å deep: 280.20"], "structure": {"about": "In Å, with z along the outward normal. The atoms with lines are numbered, and the rest of the species and the slab's nearest atoms follow.", "cell_ang": [[10.788, 0.0, 0.0], [-5.394, 9.343, 0.0], [0.0, 0.0, 21.0]], "atoms": ["F1 0.00 0.00 0.00", "Cl2 1.61 -0.93 1.08", "F3 0.88 -0.51 2.56", "F4 2.87 -1.66 1.91", "Ru5 -0.09 0.05 -2.05", "O 2.52 -1.46 -0.76", "Ru 1.26 0.85 -4.08", "Ru -0.11 -1.52 -4.08", "Ru -1.47 0.85 -4.07", "Ru 2.60 0.15 -2.02", "Ru 1.17 -2.33 -2.02", "Ru 1.33 2.36 -1.99", "Ru -1.38 -2.34 -1.99", "Ru -2.81 0.15 -1.99", "Ru -1.54 2.36 -1.99", "O -0.09 3.17 -0.88", "O -2.80 -1.51 -0.88"]}, "run_times": ["the ground state of a slab in VASP, in PBEsol and then RPBE and then r²SCAN (72 atoms): 1,488 s on 16 vCPUs (AMD EPYC).", "a core hole of a slab in VASP, in PBEsol and then RPBE and then r²SCAN, 5 runs (72 atoms): 1,111 to 3,621 s each on 16 vCPUs (AMD EPYC, Intel Xeon)."]}